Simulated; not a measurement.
{"formula": "HfTa4Mn5", "space_group": "P4/mmm", "property": "plasma frequency and Fermi velocity", "method": {"name": "r²SCAN", "program": "The DFT code and BoltzTraP2 26.3.1", "known_error": "In our tests on 28 metals, its plasma frequencies missed the measured ones by 13% in the median and were mostly too high, most of all in the magnets Fe and FeSn, at 1.7 and 2.6 times the measured."}, "notes": ["BoltzTraP2 interpolated the bands from 891 irreducible k-points. The sums over the Fermi surface are at 300 K, without spin–orbit coupling. The plasma frequency is Drude's, unscreened. All electrons are taken to have one mean free path λ, which isn't calculated. Correlations that make electrons heavier are left out."], "structure": {"cell": {"a": 3.059, "c": 15.348}, "sites": [["Hf", "1a", 0, 0, 0], ["Ta", "2g", 0, 0, 0.2017], ["Ta", "2g", 0, 0, 0.4007], ["Mn", "1d", 0.5, 0.5, 0.5], ["Mn", "2h", 0.5, 0.5, 0.1076], ["Mn", "2h", 0.5, 0.5, 0.3034]], "relaxed_in": "r²SCAN", "starting_structure": "a calculated one from the Alexandria database"}, "values": {"plasma_frequency_eV": 4.12, "rms_fermi_velocity_1e5_m_per_s": 4.9, "resistivity_times_mean_free_path_1e-16_ohm_m2": 16.5, "lowest_plasma_frequency_eV": 3.56, "highest_plasma_frequency_eV": 4.37, "resistivity_times_mean_free_path_along_best_axis_1e-16_ohm_m2": 15.2, "resistivity_times_mean_free_path_along_worst_axis_1e-16_ohm_m2": 20.2}, "ground_state": {"method": "r²SCAN", "program": "dft", "energy_above_hull_meV_per_atom": 38, "magnetic_order": "none"}, "notes_on_the_results": {"notes": ["The plasma frequency is 4.37 eV in the ab plane and 3.56 along c, with a root mean square of 4.12. On their own k-mesh, these sums have 0.39 states per eV and atom at the Fermi level.", "The resistivity times λ is 15.2 × 10⁻¹⁶ Ω m² in the ab plane and 20.2 along c, with a harmonic mean of 16.5."]}, "run_times": {"this_property": ["r²SCAN single point with band energies (10 atoms, 324 k-points, bands at 63 k-points): 23 s on 4 vCPUs (AMD EPYC).", "r²SCAN single point with band energies, 6 runs (10 atoms, 324 k-points): from 8 s (bands at 144 k-points) to 23 s (bands at 891 k-points) on 16 vCPUs (AMD EPYC), summing to 97 s.", "BoltzTraP2, band interpolation and Boltzmann transport, 4 runs (10 atoms, 10 bands): from 7 s (63 irreducible k-points) to 14 s (891 irreducible k-points) on 4 vCPUs (AMD EPYC), summing to 38 s.", "Together these used 30 vCPU-minutes."]}}